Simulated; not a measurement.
{"formula": "NaGeSbO5", "space_group": "Pna2_1", "property": "Bader charges", "method": {"name": "r²SCAN, with Bader's analysis of the density", "program": "our DFT code", "known_error": "In our tests on over 100 crystals, our DFT code's and VASP's mean charges of an element differed by 0.01 e in the median, and by about 0.3 e at most, in perchlorates, where our DFT code's match a calculation with all the electrons."}, "notes": ["A Bader charge is not an oxidation state: in a salt it's usually smaller, and in an alloy it also counts how the atoms share the space.", "Our own script averages the atoms' charges, and gives any maximum of the density on a bond between two like atoms of a non-metal or metalloid to those atoms.", "The values leave out spin–orbit coupling.", "The remaining notes are on the crystal's structure and ground state.", "A real form can lie above another if it is made at high pressure or temperature. DFT can also misrank two forms, as r²SCAN puts rutile above anatase, and hcp Co above bcc.", "The gap in r²SCAN is typically 20 to 30% too narrow, by our tests."], "caution": "The crystal's structure or ground state is in some doubt; see the notes after the results.", "structure": {"cell": {"a": 13.027, "b": 6.419, "c": 10.76}, "sites": [["Na", "4a", 0.0992, 0.2259, 0], ["Na", "4a", 0.1605, 0.8006, 0.323], ["Ge", "4a", 0.0189, 0.3141, 0.3329], ["Ge", "4a", 0.188, 0.0403, 0.5994], ["Sb", "4a", 0.1147, 0.534, 0.5881], ["Sb", "4a", 0.2259, 0.7793, 0.8621], ["O", "4a", 0.0141, 0.4054, 0.179], ["O", "4a", 0.0287, 0.5306, 0.4321], ["O", "4a", 0.0797, 0.8619, 0.8715], ["O", "4a", 0.0968, 0.2366, 0.6162], ["O", "4a", 0.1168, 0.8313, 0.544], ["O", "4a", 0.1316, 0.1682, 0.345], ["O", "4a", 0.1952, 0.5577, 0.741], ["O", "4a", 0.2095, 0.5691, 0.9945], ["O", "4a", 0.242, 0.4969, 0.4875], ["O", "4a", 0.247, 0.5018, 0.2399]], "relaxed_in": "r²SCAN", "starting_structure": "a measured one from the Crystallography Open Database"}, "values": {"mean_charges_e": {"Na": 0.91, "Ge": 2.49, "Sb": 3.13, "O": -1.31}, "mean_basin_volumes_Å3": {"Na": 9.9, "Ge": 7.7, "Sb": 8.8, "O": 16.3}}, "ground_state": {"method": "r²SCAN", "program": "our DFT code", "energy_above_hull_meV_per_atom": 37, "magnetic_order": "none"}, "notes_on_the_results": {"notes": ["The basins leave out 4% of the cell, where the density is under 0.001 electrons per bohr³.", "The remaining notes are on the crystal's structure and ground state.", "The crystal lies 37 meV per atom above another structure of this formula, a measured one (COD 1534480) in space group C2/c."]}, "run_times": {"this_property": ["Our DFT code, r²SCAN single point with Bader charges (64 atoms, 54 k-points): 86 s on 16 vCPUs (Intel Xeon)."]}}